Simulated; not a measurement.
{"series": "Core levels of the products of the adsorption of SiH2 on the close-packed faces of bare metals", "what_changes": "the metal", "about": "These values are gathered from the members' own records, and the series may have further members that aren't given here. A pair of members is compared in the methods that have both. The methods disagree on it if two put it in opposite orders, each by more than any stated margin, and it's otherwise too close to tell if one is within that margin. Signs are counted likewise. A percentage is null where the mean size is within the margin. Agreement between methods doesn't show that they're right.", "quantities": [{"quantity": "Si 2p3/2 binding energy from the Fermi level, in eV", "methods_and_checks": ["Plane-wave PAW DFT in VASP 6.6.1, as the difference of total energies with and without a core hole, corrected on a surface for the hole's periodic images. Each functional takes the same structure, which r²SCAN+rVV10 in our DFT code relaxed, mostly from a learned potential's proposal. Each element's binding energies are tied to one measured line, so the functionals' agreement on their size shows little, and it's their changes between members that test them. The runs have a frozen core, and on our test molecules r²SCAN's 2p shifts of Al, Si, P and S were on average 6 to 7% larger than all-electron PySCF's, by up to 0.6 eV, and some metals' were off by as large a share or more. A small shift whose initial- and final-state parts nearly cancel can be off by a larger one. A member with unlike atoms of an element gives the sort that its note names. Unless the quantity names an element, that atom can be of another element from one member to the next, as the one that binds comes first. Outside metals each face has its own zero, its vacuum level, so a change of binding energy between faces includes that of their potentials, and spectra wouldn't show it as it stands. Members can differ in their site and coverage, and their own records have the known errors."], "members": [{"member": "bare Mo(110)", "note": "2p3/2 of Si in SiH, bonded to H, and to 4 Mo of the surface; its sort is unchecked against measurements", "r²SCAN": 98.63, "RPBE": 98.74, "PBEsol": 98.86}, {"member": "bare Ru(0001)", "note": "2p3/2 of Si in SiH, bonded to H, and to 3 Ru of the surface; its sort is unchecked against measurements", "r²SCAN": 98.76, "RPBE": 98.84, "PBEsol": 98.95}, {"member": "bare Rh(111)", "note": "2p3/2 of Si in SiH, bonded to H, and to 3 Rh of the surface; its sort is unchecked against measurements", "r²SCAN": 99.01, "RPBE": 99.1, "PBEsol": 99.19}, {"member": "bare W(110)", "note": "2p3/2 of Si, bonded to 4 W of the surface; its sort is unchecked against measurements", "r²SCAN": 98.11, "RPBE": 98.24, "PBEsol": 98.44}, {"member": "bare Ir(111)", "note": "2p3/2 of Si in SiH, bonded to H, and to 3 Ir of the surface; its sort is unchecked against measurements", "r²SCAN": 99.48, "RPBE": 99.52, "PBEsol": 99.6}], "agreement": {"margin": 0.1, "all methods": {"on_each_member's_sign": {"agree": 5, "disagree": 0}, "on_each_pair's_order": {"agree": 9, "disagree": 0, "too_close_to_tell": 1}}, "RPBE against r²SCAN": {"on_each_member's_sign": {"agree": 5, "disagree": 0}, "on_each_pair's_order": {"agree": 9, "disagree": 0, "too_close_to_tell": 1}, "mean_difference": 0.09, "mean_absolute_difference_as_percent_of_the_mean_size": 0.1, "mean_absolute_difference_in_changes_between_members_as_percent_of_their_mean_size": 6.7}, "PBEsol against r²SCAN": {"on_each_member's_sign": {"agree": 5, "disagree": 0}, "on_each_pair's_order": {"agree": 9, "disagree": 0, "too_close_to_tell": 1}, "mean_difference": 0.21, "mean_absolute_difference_as_percent_of_the_mean_size": 0.2, "mean_absolute_difference_in_changes_between_members_as_percent_of_their_mean_size": 15.1}}}, {"quantity": "shift from free SiH2's Si bonded to 2 H, in eV", "methods_and_checks": ["Plane-wave PAW DFT in VASP 6.6.1, as the difference of total energies with and without a core hole, corrected on a surface for the hole's periodic images. Each functional takes the same structure, which r²SCAN+rVV10 in our DFT code relaxed, mostly from a learned potential's proposal. Each element's binding energies are tied to one measured line, so the functionals' agreement on their size shows little, and it's their changes between members that test them. The runs have a frozen core, and on our test molecules r²SCAN's 2p shifts of Al, Si, P and S were on average 6 to 7% larger than all-electron PySCF's, by up to 0.6 eV, and some metals' were off by as large a share or more. A small shift whose initial- and final-state parts nearly cancel can be off by a larger one. A member with unlike atoms of an element gives the sort that its note names. Unless the quantity names an element, that atom can be of another element from one member to the next, as the one that binds comes first. Outside metals each face has its own zero, its vacuum level, so a change of binding energy between faces includes that of their potentials, and spectra wouldn't show it as it stands. Members can differ in their site and coverage, and their own records have the known errors."], "members": [{"member": "bare Mo(110)", "note": "2p3/2 of Si in SiH, bonded to H, and to 4 Mo of the surface; counted from free SiH2's Si bonded to 2 H; its sort is unchecked against measurements", "r²SCAN": -5.02, "RPBE": -5.11, "PBEsol": -4.82}, {"member": "bare Ru(0001)", "note": "2p3/2 of Si in SiH, bonded to H, and to 3 Ru of the surface; counted from free SiH2's Si bonded to 2 H; its sort is unchecked against measurements", "r²SCAN": -4.48, "RPBE": -4.59, "PBEsol": -4.29}, {"member": "bare Rh(111)", "note": "2p3/2 of Si in SiH, bonded to H, and to 3 Rh of the surface; counted from free SiH2's Si bonded to 2 H; its sort is unchecked against measurements", "r²SCAN": -4.14, "RPBE": -4.23, "PBEsol": -3.94}, {"member": "bare W(110)", "note": "2p3/2 of Si, bonded to 4 W of the surface; counted from free SiH2's Si bonded to 2 H; its sort is unchecked against measurements", "r²SCAN": -5.26, "RPBE": -5.37, "PBEsol": -5.06}, {"member": "bare Ir(111)", "note": "2p3/2 of Si in SiH, bonded to H, and to 3 Ir of the surface; counted from free SiH2's Si bonded to 2 H; its sort is unchecked against measurements", "r²SCAN": -3.24, "RPBE": -3.42, "PBEsol": -3.17}], "agreement": {"margin": 0.1, "all methods": {"on_each_member's_sign": {"agree": 5, "disagree": 0}, "on_each_pair's_order": {"agree": 10, "disagree": 0}}, "RPBE against r²SCAN": {"on_each_member's_sign": {"agree": 5, "disagree": 0}, "on_each_pair's_order": {"agree": 10, "disagree": 0}, "mean_difference": -0.116, "mean_absolute_difference_as_percent_of_the_mean_size": 2.6, "mean_absolute_difference_in_changes_between_members_as_percent_of_their_mean_size": 4.1}, "PBEsol against r²SCAN": {"on_each_member's_sign": {"agree": 5, "disagree": 0}, "on_each_pair's_order": {"agree": 10, "disagree": 0}, "mean_difference": 0.172, "mean_absolute_difference_as_percent_of_the_mean_size": 3.9, "mean_absolute_difference_in_changes_between_members_as_percent_of_their_mean_size": 5.5}}}, {"quantity": "shift from the substrate's own line, of a surface atom that the species has changed, in eV", "methods_and_checks": ["Plane-wave PAW DFT in VASP 6.6.1, as the difference of total energies with and without a core hole, corrected on a surface for the hole's periodic images. Each functional takes the same structure, which r²SCAN+rVV10 in our DFT code relaxed, mostly from a learned potential's proposal. Each element's binding energies are tied to one measured line, so the functionals' agreement on their size shows little, and it's their changes between members that test them. The runs have a frozen core, and on our test molecules r²SCAN's 2p shifts of Al, Si, P and S were on average 6 to 7% larger than all-electron PySCF's, by up to 0.6 eV, and some metals' were off by as large a share or more. A small shift whose initial- and final-state parts nearly cancel can be off by a larger one. A member with unlike atoms of an element gives the sort that its note names. Unless the quantity names an element, that atom can be of another element from one member to the next, as the one that binds comes first. Outside metals each face has its own zero, its vacuum level, so a change of binding energy between faces includes that of their potentials, and spectra wouldn't show it as it stands. Members can differ in their site and coverage, and their own records have the known errors."], "members": [{"member": "bare Mo(110)", "note": "3d5/2 of surface Mo bonded to 10 Mo, and to Si of the species; its sort is unchecked against measurements", "r²SCAN": -0.31, "RPBE": -0.31, "PBEsol": -0.32}, {"member": "bare Ru(0001)", "note": "3d5/2 of surface Ru bonded to 9 Ru, and to Si of the species; its sort is unchecked against measurements", "r²SCAN": -0.4, "RPBE": -0.39, "PBEsol": -0.39}, {"member": "bare Rh(111)", "note": "3d5/2 of surface Rh bonded to 9 Rh, and to Si of the species; its sort is unchecked against measurements", "r²SCAN": -0.26, "RPBE": -0.29, "PBEsol": -0.31}, {"member": "bare W(110)", "note": "4f7/2 of surface W bonded to 10 W, and to Si of the species; its sort is unchecked against measurements", "r²SCAN": -0.34, "RPBE": -0.34, "PBEsol": -0.34}, {"member": "bare Ir(111)", "note": "4f7/2 of surface Ir bonded to 9 Ir, and to Si of the species; its sort is unchecked against measurements", "r²SCAN": -0.4, "RPBE": -0.4, "PBEsol": -0.4}], "agreement": {"margin": 0.1, "all methods": {"on_each_member's_sign": {"agree": 5, "disagree": 0}, "on_each_pair's_order": {"agree": 0, "disagree": 0, "too_close_to_tell": 10}}, "RPBE against r²SCAN": {"on_each_member's_sign": {"agree": 5, "disagree": 0}, "on_each_pair's_order": {"agree": 1, "disagree": 0, "too_close_to_tell": 9}, "mean_difference": -0.004, "mean_absolute_difference_as_percent_of_the_mean_size": 2.3, "mean_absolute_difference_in_changes_between_members_as_percent_of_their_mean_size": null}, "PBEsol against r²SCAN": {"on_each_member's_sign": {"agree": 5, "disagree": 0}, "on_each_pair's_order": {"agree": 0, "disagree": 0, "too_close_to_tell": 10}, "mean_difference": -0.01, "mean_absolute_difference_as_percent_of_the_mean_size": 4.1, "mean_absolute_difference_in_changes_between_members_as_percent_of_their_mean_size": null}}}]}